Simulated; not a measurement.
{"formula": "EuGa2Te4", "space_group": "Cccm", "property": "relaxed structure and formation energy", "method": {"name": "r²SCAN+rVV10", "program": "dft", "known_error": "On compounds with a large volume per atom in our tests, it missed measured formation enthalpies by 0.06 eV per atom and volumes by 1.7% on average. Its competing phases and elements may have used one too. Put on one zero, their energies agreed within 0.13 meV per atom in nine of ten, but about one magnetic run in fifty ended in another state."}, "notes": ["A learned potential took the relaxation's first steps, and DFT finished it. No distortion of lower symmetry was looked for, except any that an order of spins or orbitals brings, so the crystal may be unstable against one.", "The values with spin–orbit coupling rest on a further run, with no atom moved and the spins started along c. All the others leave it out.", "The hull is built from a list of measured and predicted phases of these elements, in the same method. Most of those were relaxed by a learned potential and then loosely by DFT, which in a few left the potential's cell as it was.", "A label such as Te1 counts that element's sites, in the structure's order.", "r²SCAN can make the volume of a compound of divalent Eu 5% too small."], "caution": "Some of these results are doubtful; see the notes after them.", "structure": {"cell": {"a": 6.726, "b": 11.493, "c": 11.546}, "sites": [["Eu", "4a", 0, 0, 0.25], ["Ga", "8l", 0.0014, 0.2591, 0], ["Te", "8k", 0.25, 0.25, 0.1768], ["Te", "8l", 0.2359, 0.9264, 0]], "relaxed_in": "r²SCAN+rVV10", "before_relaxation": {"source": "a calculated one from the Materials Project", "space_group": "Cccm", "cell": {"a": 6.766, "b": 11.644, "c": 11.693}, "sites": [["Eu", "4a", 0, 0, 0.25], ["Ga", "8l", 0.0014, 0.2591, 0], ["Te", "8k", 0.25, 0.25, 0.1746], ["Te", "8l", 0.2349, 0.9239, 0]]}}, "values": {"formation_energy_eV_per_atom": -0.85, "energy_above_hull_meV_per_atom": 0, "cohesive_energy_eV_per_atom": 3.49, "band_gap_eV": 0.0, "states_at_fermi_level_per_eV_per_atom": null, "unenhanced_sommerfeld_coefficient_mJ_per_K2_per_mol_of_atoms": null, "density_g_per_cm3": 5.97, "volume_Å3_per_atom": 31.88, "magnetic_order": "antiferromagnetic", "kind_of_order_is_decided_in_this_method": false, "net_moment_μB_per_formula_unit": 0.0, "formation_energy_with_spin_orbit_eV_per_atom": -0.842, "band_gap_with_spin_orbit_eV": 0.0, "states_at_fermi_level_with_spin_orbit_per_eV_per_atom": null, "dimensions_of_bonding": 3, "is_polar": false, "nearest_neighbours_Å": {"Ga–Te": 2.62, "Eu–Te": 3.4}, "neighbours": {"Eu": "8 Te (4 at 3.40 and 4 at 3.43 Å)", "Ga": "4 Te (1 at 2.62, 2 at 2.64 and 1 at 2.66 Å) [GaTe₄ tetrahedron, angles 100 to 117°]", "Te1": "2 Ga at 2.64 Å (79° apart) and 2 Eu at 3.43 Å", "Te2": "2 Ga at 2.62 and 2.66 Å (80° apart) and 2 Eu at 3.40 Å"}, "shortest_distances_of_other_pairs_Å": {"Ga–Ga": 3.35}, "lowest_mixture_of_other_formulas": [{"formula": "EuGa6Te10", "space_group": "C2", "share_of_atoms": 0.809, "formation_energy_eV_per_atom": -0.57, "structure_is_by_analogy": true}, {"formula": "EuTe", "space_group": "Fm-3m", "share_of_atoms": 0.191, "formation_energy_eV_per_atom": -1.973, "structure_is_from": "the Materials Project"}], "energy_above_that_mixture_meV_per_atom": -13}, "measured": ["Measured on EuGa2Te4 (Imma): band gap 1.1 eV (powder, 295 K, diffuse reflectance)."], "notes_on_the_results": {"notes": ["Through its 8 Te, Eu shares edges with 2 Eu and 4 Ga, and corners with 4 Eu and 8 Ga. Through its 4 Te, Ga shares edges with 2 Eu and 2 Ga, and corners with 4 Eu.", "The formation energy is relative to distorted bcc Eu (antiferromagnetic in r²SCAN+rVV10), α-Ga and trigonal Te.", "Learned potentials relaxed some other structures of this formula and put them higher, and DFT didn't calculate them, so one may still be lower. The nearest is in space group I422, and is estimated to lie about 15 meV per atom higher.", "The relaxed crystal is itself among the listed phases, one from the Materials Project, and the Materials Project or the COD lists a sample in its space group.", "The magnetic order is undecided, since the lowest states are too close to rank with confidence.", "Any gap is under 0.05 eV, as the valence and conduction bands touch or nearly do. r²SCAN puts europium's filled 4f states too high, which often closes a gap. In that functional the crystal's electrons nearly fill whole bands, so the real one may well be a semiconductor.", "With spin–orbit coupling it has no gap, as the valence and conduction bands touch. Without it there is none, as they touch.", "r²SCAN+rVV10 can choose the wrong magnetic order in a metal.", "No value is given for the states at the Fermi level or the Sommerfeld coefficient, since the states vary too steeply with energy there for an average to describe them."]}, "run_times": {"relaxation_and_ground_state": ["r²SCAN+rVV10 single point (14 atoms, 24 k-points, spin-polarised): 22 s on 4 vCPUs (AMD EPYC).", "r²SCAN+rVV10 single point, 13 runs (spin-polarised): from 14 s (14 atoms, 108 k-points, light settings) to 72 s (28 atoms, 90 k-points) on 16 vCPUs (AMD EPYC), summing to 7.0 min.", "r²SCAN+rVV10 relaxation (14 atoms, 108 k-points, spin-polarised, 5 steps): 33 s on 16 vCPUs (AMD EPYC).", "r²SCAN+rVV10 single point with band energies, 3 runs (28 atoms, 90 k-points, spin-polarised): from 60 s (bands at 20 k-points) to 1.9 min (bands at 70 k-points) on 16 vCPUs (AMD EPYC), summing to 4.0 min.", "r²SCAN+rVV10 single point with density of states (28 atoms, 45 k-points, 360-point k-mesh for the density of states, spin-polarised): 2.2 min on 16 vCPUs (AMD EPYC).", "r²SCAN+rVV10+SOC single point with density of states (28 atoms, 45 k-points, 360-point k-mesh for the density of states): 67 min on 16 vCPUs (AMD EPYC).", "r²SCAN+rVV10+SOC single point with band energies (28 atoms, 45 k-points, bands at 16 k-points): 26 min on 16 vCPUs (AMD EPYC).", "Together these used 28 vCPU-hours."]}}